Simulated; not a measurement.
{"formula": "Y8PtS3", "space_group": "P6_3mc", "property": "magnetic ground state among collinear orders", "method": {"name": "r²SCAN+rVV10", "program": "dft", "known_error": "On metals with no moment on V to Ni or in an f shell in our tests, it told rightly whether a magnet has a net moment or is an antiferromagnet in 4 of 7, gave moments to 7 of 18 that have no magnetic order, and made weak magnets' moments several times too large. Its competing phases and elements may have used any of our builds. Put on one zero, their energies agreed within 0.13 meV per atom in nine of ten, but about one magnetic run in fifty ended in another state."}, "notes": ["The moments are spins alone, and a site's is that within a sphere whose radius is about 0.4 of its atom's shortest bond.", "A label such as Y1 counts that element's sites, in the structure's order.", "The values with spin–orbit coupling rest on a further run, with no atom moved and the spins started along c. All the others leave it out."], "caution": "Some of these results are doubtful; see the notes after them.", "values": {"magnetic_order": "ferrimagnetic", "kind_of_order_is_decided_in_this_method": false, "net_moment_μB_per_formula_unit": 0.21, "magnetisation_T": 0.007, "site_moments_μB": {"Y1": -0.07, "Y2": 0.13}, "spin_polarisation_at_fermi_level_percent": -31, "with_spin_orbit": {"net_spin_moment_μB_per_formula_unit": 0.33}, "without_it_on_the_same_k_points": {"net_spin_moment_μB_per_formula_unit": 0.32}, "list_of_orders": [{"order": "weak moments", "energy_meV_per_magnetic_atom": 0}, {"order": "no moments", "energy_meV_per_magnetic_atom": 3.2}]}, "structure": {"cell": {"a": 7.672, "c": 12.702}, "sites": [["Y", "2a", 0, 0, 0], ["Y", "2b", "1/3", "2/3", 0.239], ["Y", "6c", 0.1589, 0.8411, 0.7453], ["Y", "6c", 0.4976, 0.5024, 0.0022], ["Pt", "2b", "1/3", "2/3", 0.6307], ["S", "6c", 0.1697, 0.8303, 0.3734]], "relaxed_in": "r²SCAN+rVV10", "starting_structure": "a calculated one from the Alexandria database"}, "ground_state": {"method": "r²SCAN+rVV10", "program": "dft", "energy_above_hull_meV_per_atom": 99}, "notes_on_the_results": {"notes": ["By their coarse meshes of k-points, the list's energies can be several meV off.", "The polarisation is averaged over about 0.1 eV, and is negative since it favours the minority spin.", "The magnetic order is undecided, since the lowest states are too close to rank with confidence. The values are for one of them. Spins are opposed in all of the Y1–Y2 pairs at 5.37 Å and in all at 5.53 Å. The pairs that S bridges at over 140° are Y–S–Y at 5.53 Å (177°), all opposed. DFT often gives a metal weak moments that the real one lacks, so this one's may not be real.", "No state is clearly lower than this one, of those found from nine collinear starts. The list's distances and energies, per magnetic atom, are from rougher runs with fewer k-points, on the structure relaxed from parallel spins. With the full k-points, and relaxed only where that promised a gain, the best other state whose large spins aren't parallel, which has no moments, lies 3.9 meV per magnetic atom higher. One rougher run, whose opposed spins are slight within the atomic spheres, ended 1.0 meV per magnetic atom below parallel spins, and isn't counted among the other states. The atoms that count as magnetic here are 1/4 of the Y.", "Its states at the Fermi level have no value with spin–orbit coupling, since the ground state and the further runs with it and without it don't all have the same net moment, which may or may not be the coupling's doing."]}}